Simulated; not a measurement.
{"formula": "Fr2TlEuF6", "space_group": "Fm-3m", "property": "electric field gradients and quadrupole couplings", "method": {"name": "r²SCAN", "program": "dft", "known_error": "In our tests on 74 crystals, none a known magnet or with a U, 83 quadrupole couplings lay typically 10% from the measured ones, but small ones can be far off, and in four salts with nearly degenerate d orbitals Fe's Mössbauer splittings were mostly 1.6 to 3 times too large."}, "notes": ["The gradients are for atoms at rest. Vzz is the tensor's principal value of largest size.", "Spin–orbit coupling is left out, which can move the gradients at and beside Tl and Eu. In our tests it moved some heavy elements' by next to nothing, and Bi's in Bi₂Se₃ by over half.", "We haven't compared a gradient at Fr and Tl with measurement, so the known error doesn't cover it.", "The gradients are those of the magnetic state, whose order, uneven filling of the orbitals or slight distortion can give a site a gradient or an asymmetry that the structure's symmetry forbids. Where it makes a site's atoms differ, the largest is given.", "The remaining notes are on the crystal's structure and ground state.", "Nearly all the compounds of Fr from which the hull is built are copies of like elements' compounds, so a missing competing phase is likelier than usual.", "r²SCAN puts Eu's filled 4f levels too high, which narrows the gap of a compound of divalent Eu or closes it, and its volume can be 5% too small. It also binds trivalent Eu too weakly, by about 0.6 eV for each Eu atom beyond its usual error, in our test against measurement.", "Beside the open 4f shell of trivalent Ce, Eu or Yb, the gap in r²SCAN usually opens at the 4f levels, and was 4 to 8 times too narrow in our tests on five oxides.", "r²SCAN can choose the wrong magnetic order, or give one to a crystal that really has none."], "caution": "The crystal's structure or ground state is in some doubt; see the notes after the results.", "structure": {"cell": {"a": 9.778}, "sites": [["Fr", "8c", 0.25, 0.25, 0.25], ["Tl", "4a", 0, 0, 0], ["Eu", "4b", 0.5, 0.5, 0.5], ["F", "24e", 0.2725, 0, 0]], "relaxed_in": "r²SCAN", "starting_structure": "a guess, made by putting other elements into another crystal's structure, with its cell estimated from like compounds, by learned potentials and a fit to DFT's volumes"}, "values": {"sites": {"Fr": {"Vzz_1e21_V_per_m2": 0.79, "asymmetry": 0.01}, "Tl": {"Vzz_1e21_V_per_m2": -1.63, "asymmetry": 0.01}, "Eu": {"Vzz_1e21_V_per_m2": null}, "F": {"Vzz_1e21_V_per_m2": 1.27, "asymmetry": 0.14, "Vzz_axis": "at 15° to its shortest bond (to Eu)"}}}, "ground_state": {"method": "r²SCAN", "program": "dft", "energy_above_hull_meV_per_atom": 0, "magnetic_order": "antiferromagnetic", "kind_of_order_is_decided_in_this_method": false}, "notes_on_the_results": {"notes": ["In 10²¹ V/m², Vzz comes out as +3.96 (asymmetry 0.02) at Eu. That isn't given as a value, since the f shell isn't half full, and this calculation can't be relied on for which of its orbitals are filled.", "Among the atoms of F, Vzz lies along 3 different directions.", "By Löwdin's projections, F's p orbital along the axis of Vzz holds 1.85 electrons, and the two across it 1.91 each on average. These counts move charge from anions to cations, so they compare only between sites with like neighbours, and to about 0.03 electron. In our tests an imbalance of under 0.2 electron followed the gradient poorly.", "The remaining notes are on the crystal's structure and ground state.", "Its Eu has a moment of about 6 μB, which marks it as trivalent, or nearly so. The real trivalent ion has no moment in its ground state, since its orbital moment, which is left out here, cancels its spin. r²SCAN also puts its one empty majority-spin 4f level at or just above the Fermi level, which closes any real gap or makes it far too narrow.", "The magnetic order is undecided, since the lowest states are too close to rank with confidence.", "A distortion to a lower symmetry shifts atoms by up to 0.06 Å, which is averaged out in the structure that is given."]}, "run_times": {"this_property": ["r²SCAN single point with electric field gradients (20 atoms, 96 k-points, spin-polarised): 85 s on 16 vCPUs (Intel Xeon).", "r²SCAN single point (20 atoms, 96 k-points, spin-polarised): 74 s on 16 vCPUs (AMD EPYC).", "Together these used 42 vCPU-minutes."]}}